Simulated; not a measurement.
{"formula": "WPd2Au", "space_group": "P4/mmm", "property": "relaxed structure and formation energy", "method": {"name": "r²SCAN", "program": "dft", "known_error": "On alloys and other crystals with few anions or none in our tests, it missed measured formation enthalpies by 0.05 eV per atom and volumes by 1.5% on average. Its competing phases and elements may have used any of our builds. Put on one zero, their energies agreed within 0.13 meV per atom in nine of ten, but about one magnetic run in fifty ended in another state."}, "notes": ["A learned potential took the relaxation's first steps, and DFT finished it. No distortion of lower symmetry was looked for, except any that an order of spins or orbitals brings, so the crystal may be unstable against one.", "The values with spin–orbit coupling rest on a further run, with no atom moved. All the others leave it out.", "The hull is built from a list of measured and predicted phases of these elements, in the same method. Most of those were relaxed by a learned potential and then loosely by DFT, which in a few left the potential's cell as it was.", "In our tests the cohesive energies of 22 transition metals missed by 0.4 eV per atom on average, and a compound carries its elements' errors in proportion.", "The states at the Fermi level are averaged over about 0.1 eV.", "The formation energy is relative to bcc W, fcc Pd (ferromagnetic in r²SCAN, unlike the real metal; the moments lower that metal by about 10 meV per Pd atom) and fcc Au.", "Our list of phases has no other structure of this formula, so none was compared."], "values": {"formation_energy_eV_per_atom": -0.059, "energy_above_hull_meV_per_atom": 26, "cohesive_energy_eV_per_atom": 4.96, "band_gap_eV": 0.0, "states_at_fermi_level_per_eV_per_atom": 0.48, "unenhanced_sommerfeld_coefficient_mJ_per_K2_per_mol_of_atoms": 1.14, "density_g_per_cm3": 15.76, "volume_Å3_per_atom": 15.63, "magnetic_order": "none", "formation_energy_with_spin_orbit_eV_per_atom": -0.054, "band_gap_with_spin_orbit_eV": 0.0, "states_at_fermi_level_with_spin_orbit_per_eV_per_atom": 0.49, "dimensions_of_bonding": 3, "is_polar": false, "nearest_neighbours_Å": {"W–Pd": 2.74, "Au–Au": 2.78}, "neighbours": {"W": "8 Pd at 2.74 Å and 4 W at 2.78 Å [cuboctahedron]", "Pd": "4 W at 2.74 Å, 4 Pd at 2.78 Å and 4 Au at 2.91 Å [cuboctahedron]", "Au": "4 Au at 2.78 Å and 8 Pd at 2.91 Å [cuboctahedron]"}, "lowest_mixture_of_other_formulas": [{"formula": "PdAu", "space_group": "I4_1/amd", "share_of_atoms": 0.5, "formation_energy_eV_per_atom": -0.111, "structure_is_from": "our own calculations"}, {"formula": "WPd8", "space_group": "I4/mmm", "share_of_atoms": 0.281, "formation_energy_eV_per_atom": -0.107, "structure_is_from": "Alexandria"}, {"formula": "W", "share_of_atoms": 0.219}], "energy_above_that_mixture_meV_per_atom": 26}, "structure": {"cell": {"a": 2.781, "c": 8.088}, "sites": [["W", "1a", 0, 0, 0], ["Pd", "2h", 0.5, 0.5, 0.2352], ["Au", "1b", 0, 0, 0.5]], "relaxed_in": "r²SCAN", "before_relaxation": {"source": "a calculated one from the Alexandria database", "space_group": "P4/mmm", "cell": {"a": 2.82, "c": 8.082}, "sites": [["W", "1a", 0, 0, 0], ["Pd", "2h", 0.5, 0.5, 0.2345], ["Au", "1b", 0, 0, 0.5]]}}, "notes_on_the_results": {"notes": ["No lower state came from starting with parallel or opposed spins."]}, "run_times": {"relaxation_and_ground_state": ["The learned potential PET-MAD, first guess at the structure, which DFT may not use (4 atoms): 11 s on 4 vCPUs (AMD EPYC).", "r²SCAN single point, 12 runs: from 4 s (4 atoms, 486 k-points, light settings) to 20 s (8 atoms, 400 k-points, spin-polarised, light settings) on 4 vCPUs (AMD EPYC), summing to 1.9 min.", "r²SCAN relaxation (4 atoms, 588 k-points, 6 steps): 10 s on 4 vCPUs (AMD EPYC).", "r²SCAN relaxation (4 atoms, 3,380 k-points, 5 steps): 7 s on 16 vCPUs (AMD EPYC).", "r²SCAN single point with band energies (4 atoms, 726 k-points, bands at 313 k-points): 13 s on 4 vCPUs (AMD EPYC).", "r²SCAN single point with density of states (4 atoms, 2,250 k-points): 16 s on 4 vCPUs (AMD EPYC).", "r²SCAN+SOC single point with density of states (4 atoms, 2,250 k-points): 12 s on 16 vCPUs (AMD EPYC).", "Together these used 16 vCPU-minutes."]}}